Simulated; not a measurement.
{"material": "amorphous Ta₀.₇Sr₀.₃O₂.₀₅ on Ge", "family": "amorphous insulators on silicon, germanium and other cubic channels", "design": {"channel": "Ge", "host": "Ta", "guest": "Sr", "share": 0.3, "nitrogen": 0}, "what": "band alignment of amorphous Ta₀.₇Sr₀.₃O₂.₀₅ and Ge(001), as the mean of 10 stacks", "method": "A stack is periodic, with two abrupt interfaces on Ge(001), and has no native oxide, interlayer, hydrogen or fixed charge. The insulator has just enough extra anions to take the electrons of the faces' cut bonds. The insulator was melted and quenched between the faces by the learned potential PET-MAD, with every mass set to 25 u, under restraints that keep the channel whole, its back bonds free of anions, the anions apart and the film unpolarised. Then r²SCAN relaxed it for up to about eight steps at one k-point, with the channel's inner planes held, and lined up the two sides by the potentials at their atoms. The insulator's edges are medians over 6 cells of the glass alone, which PET-MAD quenched and r²SCAN relaxed. They are from PBE0 with 1/ε∞ of exact exchange, in one snapshot of PET-MAD's zero-point and 300 K vibrations. The channel's edges are HSE06's at r²SCAN's lattice, with the valence edge raised as spin–orbit coupling raises r²SCAN's. The code is our DFT code, but for the channel's lattice and spin–orbit shift and the glass's ε∞, which are VASP's. The optical permittivity is from r²SCAN in VASP.", "check_against_measurements": {"summary": "This method failed its check, against internal photoemission from one group on 12 channels and photoemission from seven groups on silicon. Between channels, a change in the insulator's conduction edge over the channel's valence edge was 0.68 eV off (root mean square), where 0.5 was allowed and predicting no change gives 0.70. A change of insulator was 0.69 eV off for electrons, against 0.64, and 0.87 for holes, against 0.92. Without silica, both were about twice as far off as predicting no change. Against internal photoemission, the conduction edges of insulators other than silica lay 0.5 eV too low on silicon, on average, and 0.5 eV too high on germanium. Barriers for holes were 0.7 eV too high on average, and Al₂O₃'s and HfO₂'s on silicon 0.9 to 2.3 eV too high. Nine of the alloy channels weren't compared, SiGe among them. The channel's gap, which the barrier for electrons subtracts, is unchecked, as are the density, the permittivity and the bonds.", "properties": {}}, "caveats": ["The potential feels no long-range field, and it sets where the ions near the interface end up, and so the interface's dipole. Melting eight pairs again in r²SCAN moved their mean barriers by up to 0.7 eV, and the standard errors leave that out.", "A stack has a gap if r²SCAN gives it over 0.3 eV at its one k-point. The others are averaged in, and the mean is unsound if they are the majority.", "By our own rule, a cell is partly crystallised if its cations' strongest Bragg peak is over half a perfect crystal's. Glassy ones have 0.15 to 0.4 of it, and some lie between.", "The hybrid's gaps of these glasses can miss those of real films by about 2 eV either way. Silica's is 9.9 eV against a measured 8.9 (Afanas'ev and Stesmans, 2000)."], "percent_of_stacks_with_a_gap": 100.0, "channel_gap_ev": 0.618, "values": {"electron_barrier_ev": 2.226, "hole_barrier_ev": 3.285, "insulator_gap_ev": 6.129, "density_g_cm3": 6.343, "optical_permittivity": 3.508}, "standard_errors_of_sampling": {"electron_barrier_ev": 0.098, "hole_barrier_ev": 0.098, "insulator_gap_ev": 0.089, "density_g_cm3": 0.076, "optical_permittivity": 0.043}, "standard_deviation_between_stacks_ev": 0.265, "with_the_glass_edges_from": {"r2scan": {"electron_barrier_ev": 1.425, "hole_barrier_ev": 2.188}, "hse06": {"electron_barrier_ev": 1.799, "hole_barrier_ev": 2.876}, "dielectric_dependent_pbe0_at_rest": {"electron_barrier_ev": 2.279, "hole_barrier_ev": 3.506}}, "partly_crystallised_but_counted_with_the_rest": {"stacks": "0 of 10", "cells_of_the_glass": "0 of 6"}, "definitions": "The barrier for holes is the channel's valence edge less the insulator's, and that for electrons is the insulator's conduction edge less the channel's. By our own rule, the glass's valence edge passes over one filled level for every 20 anions, which in oxides usually puts it 0.2 to 0.7 eV under the highest, and with nitrogen can put it further. Its conduction edge passes over up to as many empty levels that are spread over fewer than ten atoms.", "run_times": ["r²SCAN and HSE06 on the channel's crystal in our DFT code (8 atoms): 44 s on 16 vCPUs (Intel Xeon).", "melt, quench and vibrations of the glass with PET-MAD, 6 runs (97 atoms): 880 to 2,720 s each on 4 vCPUs (AMD EPYC, Intel Xeon).", "r²SCAN relaxation of the glass in our DFT code, 6 runs (97 atoms): 278 to 784 s each on 16 vCPUs (AMD EPYC, Intel Xeon).", "levels of the glass in our DFT code, once with HSE06 and twice with dielectric-dependent PBE0, 6 runs (97 atoms): 227 to 385 s each on 16 vCPUs (AMD EPYC, Intel Xeon).", "melt and quench of the insulator on the channel with PET-MAD, 10 runs (226 atoms): 531 to 2,724 s each on 16 vCPUs (AMD EPYC, Intel Xeon).", "r²SCAN relaxation of the stack in our DFT code, 10 runs (226 atoms): 193 to 867 s each on 16 vCPUs (AMD EPYC, Intel Xeon)."]}